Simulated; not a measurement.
{"material": "amorphous Ga₀.₆Ta₀.₄O₁.₉ on monolayer MoSe₂", "family": "amorphous insulators on monolayer channels", "design": {"channel": "MoSe2", "host": "Ga", "guest": "Ta", "share": 0.4, "nitrogen": 0}, "what": "one periodic stack of amorphous Ga₀.₆Ta₀.₄O₁.₉ and monolayer MoSe₂, with two interfaces", "formula": "Ga26Mo12Ta18H8O88Se24", "method": "A stack is periodic, with one perfect trigonal prismatic sheet of 12 formula units between the two faces of a film of the insulator. The film was melted and quenched alone by the learned potential PET-MAD, with every mass set to 25 u, and four hydrogens on each face, which extra anions balance (two H₂O in an oxide). Restraints kept it within 21 Å, the anions apart, and each hydrogen on an anion near its face. That potential, with D3's dispersion, laid the sheet on the film and set the stack's height. Then r²SCAN+rVV10 relaxed its atoms for up to about eight steps at Γ, and r²SCAN at one other k-point lined up the sheet and the film's middle by the potentials at their atoms. The insulator's edges are medians over 6 cells of the glass alone, which PET-MAD quenched and r²SCAN relaxed. They are from PBE0 with 1/ε∞ of exact exchange, in one snapshot of PET-MAD's zero-point and 300 K vibrations. The sheet is cut from the 2H crystal, as r²SCAN+rVV10 relaxes that. Its edges are the free sheet's in HSE06, each moved as spin–orbit coupling moves r²SCAN's. The code is our DFT code, but for the crystal, the spin–orbit shifts and the glass's ε∞, which are VASP's.", "check_against_measurements": {"summary": "This method failed its check, against 20 barriers for holes by photoemission on MoS₂ and WS₂ of one or more layers. A change of insulator was 1.31 eV off (root mean square), where 0.5 was allowed and predicting no change gives 1.28. The values were 1.0 eV off, and the worst, one each of TiO₂ and ZnO, 2.5 eV. Three changes of channel on silica were 0.95 eV off, against 0.57. Six conduction edges by internal photoemission were from 0.4 eV too low to 1.4 eV too high. These figures are from before hydrogen was tethered to the anions in the melt. The channel's gap, which the barrier for electrons subtracts, is unchecked, as are the density, the permittivity and the bonds.", "properties": {}}, "caveats": ["The barriers rest on the dipoles of the film's faces, which the potential and the assumed amount of hydrogen set, and the standard errors leave that out. The potential feels no long-range field, and nothing keeps a film unpolarised. So a stack's barriers are for the film's middle, between faces whose own can differ by 2 eV. An insulator that is grown on a sheet may meet it quite differently, and its screening of the sheet's gap isn't included.", "A stack has a gap if r²SCAN gives it over 0.3 eV at its one k-point. The others are averaged in, and the mean is unsound if they are the majority.", "By our own rule, a cell is partly crystallised if its cations' strongest Bragg peak is over half a perfect crystal's. Glassy ones have 0.15 to 0.4 of it, and some lie between.", "The hybrid's gaps of these glasses can miss those of real films by about 2 eV either way. Silica's is 9.9 eV against a measured 8.9 (Afanas'ev and Stesmans, 2000).", "The quick quench leaves defects in some films, such as molecules of water, or silicon with under four anions."], "this_stack": {"electron_barrier_ev": 1.001, "hole_barrier_ev": 3.092, "r2scan_gap_at_one_k_point_ev": 2.004}, "mean_of_all_stacks": {"electron_barrier_ev": 0.911, "hole_barrier_ev": 3.182, "percent_with_a_gap": 100.0}, "partly_crystallised": false, "strongest_bragg_peak_of_the_cations": 0.244, "closest_pair_across_without_hydrogen": {"atoms": "Se–O", "angstrom": 2.95}, "hydrogens_on_no_anion": 0, "oxygens_with_two_or_more_hydrogens": 1, "quench_ps": 15.3, "structure_from_learned_potential": {"lattice_angstrom": [[11.46, 0.0, 0.0], [-5.73, 9.924, 0.0], [0.0, 0.0, 27.611]], "sites_fractional": [["Mo", 0.1701, 0.6641, 0.0659], ["Se", 0.8381, 0.331, 0.0048], ["Se", 0.8365, 0.3307, 0.1248], ["Mo", 0.3374, 0.997, 0.0645], ["Se", 0.0049, 0.6642, 0.0052], ["Se", 0.0025, 0.6643, 0.125], ["Mo", 0.1712, 0.1639, 0.0643], ["Se", 0.8375, 0.8308, 0.0046], ["Se", 0.8369, 0.8308, 0.1243], ["Mo", 0.3372, 0.4972, 0.065], ["Se", 0.0041, 0.1649, 0.0047], ["Se", 0.0037, 0.1628, 0.1241], ["Mo", 0.5038, 0.83, 0.065], ["Se", 0.1694, 0.4985, 0.0065], ["Se", 0.1706, 0.4968, 0.1253], ["Mo", 0.5053, 0.3309, 0.0635], ["Se", 0.1711, 0.997, 0.0044], ["Se", 0.1711, 0.9981, 0.1245], ["Mo", 0.6706, 0.6641, 0.0644], ["Se", 0.337, 0.3313, 0.0043], ["Se", 0.3397, 0.33, 0.1232], ["Mo", 0.8369, 0.9969, 0.0643], ["Se", 0.5029, 0.6636, 0.0047], ["Se", 0.5041, 0.6632, 0.1249], ["Mo", 0.6707, 0.164, 0.0644], ["Se", 0.3363, 0.8287, 0.0056], ["Se", 0.338, 0.8317, 0.1252], ["Mo", 0.8374, 0.4976, 0.0647], ["Se", 0.5038, 0.1626, 0.004], ["Se", 0.5042, 0.1649, 0.1241], ["Mo", 0.004, 0.831, 0.0647], ["Se", 0.6722, 0.4986, 0.0042], ["Se", 0.6699, 0.4971, 0.124], ["Mo", 0.0037, 0.3308, 0.0653], ["Se", 0.6695, 0.9965, 0.0046], ["Se", 0.6711, 0.9978, 0.1244], ["O", 0.8445, 0.8017, 0.7571], ["O", 0.3764, 0.8849, 0.7914], ["Ga", 0.8265, 0.3841, 0.6822], ["O", 0.7037, 0.4144, 0.4772], ["Ta", 0.824, 0.4792, 0.5304], ["O", 0.7087, 0.1733, 0.8048], ["O", 0.561, 0.7232, 0.3574], ["O", 0.3717, 0.6653, 0.8429], ["O", 0.4918, 0.1351, 0.7455], ["O", 0.2244, 0.9396, 0.7102], ["Ga", 0.0742, 0.2874, 0.4812], ["O", 0.5223, 0.3869, 0.3524], ["O", 0.1456, 0.3166, 0.3096], ["O", 0.681, 0.4971, 0.5608], ["Ga", 0.1289, 0.0871, 0.404], ["Ga", 0.8172, 0.842, 0.5085], ["O", 0.7797, 0.8796, 0.4379], ["O", 0.7195, 0.3908, 0.7327], ["Ta", 0.0113, 0.8265, 0.7408], ["O", 0.6593, 0.6852, 0.496], ["O", 0.1641, 0.8418, 0.6041], ["Ga", 0.7236, 0.0443, 0.6505], ["O", 0.7339, 0.8911, 0.6607], ["Ga", 0.1686, 0.8903, 0.475], ["O", 0.5057, 0.2139, 0.4142], ["O", 0.5342, 0.7587, 0.7435], ["O", 0.0727, 0.5383, 0.6357], ["Ta", 0.1754, 0.5077, 0.6841], ["O", 0.8554, 0.4496, 0.8173], ["O", 0.0713, 0.6951, 0.3809], ["O", 0.7795, 0.4614, 0.3885], ["O", 0.6212, 0.0935, 0.4921], ["O", 0.1591, 0.469, 0.467], ["Ta", 0.293, 0.6396, 0.4891], ["O", 0.6959, 0.0782, 0.5885], ["O", 0.9847, 0.4226, 0.7163], ["Ga", 0.8344, 0.0518, 0.4188], ["Ga", 0.428, 0.7713, 0.6944], ["Ga", 0.9908, 0.1478, 0.3108], ["O", 0.0065, 0.8613, 0.5017], ["O", 0.2001, 0.3966, 0.6205], ["O", 0.4506, 0.7289, 0.4537], ["Ta", 0.2129, 0.0048, 0.646], ["O", 0.3586, 0.2318, 0.2713], ["Ta", 0.1167, 0.2147, 0.5961], ["Ta", 0.7775, 0.0549, 0.8076], ["O", 0.125, 0.9287, 0.7911], ["Ga", 0.1743, 0.4247, 0.3617], ["O", 0.5769, 0.9488, 0.295], ["O", 0.4684, 0.3779, 0.48], ["O", 0.853, 0.181, 0.2987], ["O", 0.9384, 0.1219, 0.8421], ["Ta", 0.6881, 0.3271, 0.7938], ["Ta", 0.3237, 0.0078, 0.7764], ["O", 0.4203, 0.9727, 0.9065], ["Ta", 0.3631, 0.2856, 0.8156], ["O", 0.3989, 0.0931, 0.6408], ["O", 0.7748, 0.4688, 0.6396], ["O", 0.3543, 0.1103, 0.8334], ["O", 0.2539, 0.6648, 0.7219], ["Ta", 0.6018, 0.4055, 0.4225], ["O", 0.3052, 0.2096, 0.7548], ["O", 0.264, 0.2538, 0.5551], ["O", 0.017, 0.24, 0.5448], ["Ga", 0.5414, 0.5268, 0.527], ["Ta", 0.4125, 0.1999, 0.3298], ["O", 0.6006, 0.5699, 0.4113], ["O", 0.5581, 0.3558, 0.8248], ["Ga", 0.4695, 0.7758, 0.3169], ["O", 0.8969, 0.1963, 0.4607], ["Ga", 0.3219, 0.3096, 0.6988], ["O", 0.3963, 0.937, 0.4153], ["O", 0.5857, 0.2005, 0.3175], ["O", 0.3578, 0.6359, 0.6488], ["O", 0.3252, 0.0617, 0.4919], ["Ga", 0.4773, 0.7988, 0.8022], ["O", 0.2183, 0.7588, 0.4793], ["Ga", 0.132, 0.6665, 0.5909], ["O", 0.2672, 0.1878, 0.3648], ["Ga", 0.3134, 0.2201, 0.4971], ["O", 0.2678, 0.6577, 0.5597], ["O", 0.0044, 0.6643, 0.7494], ["Ta", 0.6332, 0.5133, 0.6388], ["O", 0.787, 0.0038, 0.7469], ["Ga", 0.6052, 0.7301, 0.4312], ["O", 0.2111, 0.1731, 0.6572], ["O", 0.8061, 0.9895, 0.5244], ["Ta", 0.7749, 0.133, 0.5288], ["O", 0.1492, 0.9373, 0.412], ["O", 0.43, 0.6989, 0.2558], ["O", 0.3799, 0.546, 0.5244], ["Ga", 0.8943, 0.927, 0.6306], ["O", 0.4019, 0.466, 0.8023], ["Ga", 0.4828, 0.5326, 0.3534], ["O", 0.1598, 0.1902, 0.4606], ["Ta", 0.2576, 0.8585, 0.372], ["O", 0.1162, 0.4724, 0.8061], ["O", 0.6365, 0.9036, 0.8348], ["O", 0.9511, 0.5359, 0.4719], ["O", 0.2299, 0.4642, 0.9059], ["Ga", 0.0135, 0.826, 0.5669], ["Ga", 0.2837, 0.3417, 0.2655], ["Ga", 0.0012, 0.5151, 0.7754], ["O", 0.3078, 0.7447, 0.3414], ["O", 0.3108, 0.9954, 0.3271], ["O", 0.0939, 0.015, 0.5922], ["Ga", 0.3511, 0.5522, 0.5906], ["O", 0.2379, 0.4017, 0.7146], ["O", 0.9807, 0.0905, 0.3763], ["O", 0.8309, 0.3291, 0.5462], ["O", 0.7197, 0.1958, 0.6762], ["Ta", 0.9576, 0.5255, 0.4057], ["O", 0.019, 0.4171, 0.3769], ["O", 0.0126, 0.0533, 0.2635], ["O", 0.5109, 0.5404, 0.5953], ["O", 0.9431, 0.1101, 0.63], ["O", 0.6881, 0.6535, 0.6804], ["Ga", 0.5302, 0.1075, 0.6833], ["O", 0.217, 0.276, 0.8494], ["Ga", 0.7097, 0.8057, 0.7209], ["Ga", 0.4797, 0.0786, 0.4576], ["O", 0.3293, 0.4847, 0.3886], ["O", 0.4915, 0.3787, 0.6736], ["O", 0.8454, 0.8047, 0.5794], ["O", 0.7012, 0.0672, 0.3873], ["Ta", 0.6815, 0.1095, 0.3247], ["O", 0.429, 0.5006, 0.2865], ["O", 0.5274, 0.9453, 0.6749], ["O", 0.0044, 0.8911, 0.6743], ["O", 0.2052, 0.3366, 0.2089], ["Ta", 0.2619, 0.4809, 0.8378], ["O", 0.9761, 0.6406, 0.5589], ["H", 0.0808, 0.0303, 0.2706], ["H", 0.4947, 0.761, 0.233], ["H", 0.4355, 0.5835, 0.2682], ["H", 0.1199, 0.2535, 0.2089], ["H", 0.39, 0.8861, 0.8925], ["H", 0.1919, 0.3746, 0.919], ["H", 0.0369, 0.1647, 0.8433], ["H", 0.3941, 0.0201, 0.8836]]}, "structure_after_r2scan": {"lattice_angstrom": [[11.46, 0.0, 0.0], [-5.73, 9.924, 0.0], [0.0, 0.0, 27.611]], "sites_fractional": [["Mo", 0.1723, 0.6895, 0.0584], ["Se", 0.8402, 0.3563, 0.9976], ["Se", 0.8383, 0.3557, 0.1179], ["Mo", 0.3396, 0.023, 0.0574], ["Se", 0.0067, 0.6897, 0.9977], ["Se", 0.0053, 0.6895, 0.1182], ["Mo", 0.1734, 0.1895, 0.0577], ["Se", 0.8398, 0.8561, 0.9972], ["Se", 0.8391, 0.8558, 0.1177], ["Mo", 0.3389, 0.5227, 0.0577], ["Se", 0.0068, 0.1906, 0.9976], ["Se", 0.0057, 0.1882, 0.1177], ["Mo", 0.5064, 0.856, 0.0575], ["Se", 0.1708, 0.5236, 0.9987], ["Se", 0.173, 0.5226, 0.1187], ["Mo", 0.5072, 0.356, 0.0566], ["Se", 0.1726, 0.0229, 0.9974], ["Se", 0.1734, 0.0231, 0.1179], ["Mo", 0.6727, 0.6894, 0.0573], ["Se", 0.3391, 0.356, 0.9974], ["Se", 0.3422, 0.3565, 0.1171], ["Mo", 0.8394, 0.0224, 0.0574], ["Se", 0.5053, 0.6889, 0.9972], ["Se", 0.5062, 0.6893, 0.1178], ["Mo", 0.6726, 0.189, 0.0573], ["Se", 0.3388, 0.855, 0.9977], ["Se", 0.3404, 0.857, 0.118], ["Mo", 0.8396, 0.5229, 0.0576], ["Se", 0.5061, 0.1882, 0.9966], ["Se", 0.5063, 0.1899, 0.1174], ["Mo", 0.0062, 0.8563, 0.0577], ["Se", 0.6741, 0.5236, 0.9969], ["Se", 0.6721, 0.5222, 0.1174], ["Mo", 0.0059, 0.3562, 0.0584], ["Se", 0.673, 0.0224, 0.9972], ["Se", 0.673, 0.0228, 0.1176], ["O", 0.8461, 0.8186, 0.7553], ["O", 0.3825, 0.8834, 0.7794], ["Ga", 0.8279, 0.3855, 0.6862], ["O", 0.6876, 0.3823, 0.4818], ["Ta", 0.8088, 0.4574, 0.5342], ["O", 0.7472, 0.2152, 0.8113], ["O", 0.5471, 0.7032, 0.3617], ["O", 0.4168, 0.6785, 0.8419], ["O", 0.4794, 0.1318, 0.7351], ["O", 0.2189, 0.9393, 0.7071], ["Ga", 0.0654, 0.2752, 0.4847], ["O", 0.5062, 0.3648, 0.358], ["O", 0.1332, 0.307, 0.3124], ["O", 0.6626, 0.475, 0.5644], ["Ga", 0.1193, 0.0757, 0.408], ["Ga", 0.8092, 0.8279, 0.5093], ["O", 0.7698, 0.8646, 0.4398], ["O", 0.7328, 0.3976, 0.7402], ["Ta", 0.0133, 0.8355, 0.739], ["O", 0.6523, 0.6696, 0.4987], ["O", 0.1512, 0.8245, 0.6044], ["Ga", 0.7238, 0.0422, 0.6645], ["O", 0.7273, 0.8801, 0.6668], ["Ga", 0.1605, 0.8795, 0.4798], ["O", 0.4919, 0.1959, 0.4193], ["O", 0.533, 0.7621, 0.7468], ["O", 0.0577, 0.5166, 0.6368], ["Ta", 0.1685, 0.4917, 0.6838], ["O", 0.9137, 0.5061, 0.8187], ["O", 0.0566, 0.6845, 0.3869], ["O", 0.7679, 0.4478, 0.3934], ["O", 0.6118, 0.0791, 0.5012], ["O", 0.1516, 0.4572, 0.471], ["Ta", 0.2856, 0.628, 0.4921], ["O", 0.7071, 0.061, 0.5972], ["O", 0.987, 0.4191, 0.7205], ["Ga", 0.8233, 0.0398, 0.4243], ["Ga", 0.414, 0.7734, 0.7034], ["Ga", 0.9815, 0.136, 0.3159], ["O", 0.9942, 0.8447, 0.5044], ["O", 0.2007, 0.3941, 0.6227], ["O", 0.4429, 0.7151, 0.4567], ["Ta", 0.2093, 0.9974, 0.6418], ["O", 0.3506, 0.2148, 0.2744], ["Ta", 0.1172, 0.2083, 0.5989], ["Ta", 0.8166, 0.1014, 0.794], ["O", 0.132, 0.9331, 0.7894], ["Ga", 0.1652, 0.4173, 0.3641], ["O", 0.5579, 0.9276, 0.303], ["O", 0.4596, 0.3681, 0.4832], ["O", 0.8371, 0.1577, 0.3034], ["O", 0.9823, 0.1538, 0.8225], ["Ta", 0.7411, 0.3766, 0.8041], ["Ta", 0.3298, 0.0149, 0.7721], ["O", 0.4824, 0.9311, 0.8727], ["Ta", 0.3949, 0.2931, 0.8177], ["O", 0.393, 0.0799, 0.6315], ["O", 0.7751, 0.4702, 0.6433], ["O", 0.3846, 0.1146, 0.8305], ["O", 0.2322, 0.6475, 0.7256], ["Ta", 0.59, 0.3879, 0.4269], ["O", 0.3078, 0.204, 0.759], ["O", 0.2667, 0.2537, 0.5579], ["O", 0.0107, 0.2285, 0.5487], ["Ga", 0.5306, 0.5155, 0.5309], ["Ta", 0.3995, 0.1795, 0.3328], ["O", 0.5925, 0.5538, 0.4144], ["O", 0.5904, 0.3773, 0.8325], ["Ga", 0.4501, 0.7548, 0.3236], ["O", 0.8876, 0.186, 0.4654], ["Ga", 0.3184, 0.2967, 0.7025], ["O", 0.3913, 0.9259, 0.4208], ["O", 0.5739, 0.1835, 0.3224], ["O", 0.3487, 0.6362, 0.6547], ["O", 0.3174, 0.0492, 0.4973], ["Ga", 0.501, 0.8352, 0.8083], ["O", 0.2072, 0.7451, 0.4812], ["Ga", 0.1149, 0.6477, 0.5925], ["O", 0.2508, 0.1678, 0.3656], ["Ga", 0.3068, 0.208, 0.5005], ["O", 0.2578, 0.6483, 0.5627], ["O", 0.0053, 0.6726, 0.7421], ["Ta", 0.6241, 0.4984, 0.6404], ["O", 0.811, 0.0869, 0.7289], ["Ga", 0.5958, 0.7139, 0.4333], ["O", 0.2111, 0.1657, 0.6582], ["O", 0.7995, 0.9754, 0.5253], ["Ta", 0.7691, 0.1177, 0.5362], ["O", 0.1441, 0.9284, 0.4172], ["O", 0.3998, 0.673, 0.2637], ["O", 0.3744, 0.5404, 0.5288], ["Ga", 0.8804, 0.9165, 0.6333], ["O", 0.4178, 0.4622, 0.7945], ["Ga", 0.4702, 0.512, 0.3575], ["O", 0.1523, 0.1782, 0.4646], ["Ta", 0.2475, 0.8431, 0.3793], ["O", 0.1519, 0.4942, 0.8066], ["O", 0.685, 0.94, 0.8173], ["O", 0.9366, 0.5166, 0.4768], ["O", 0.2578, 0.4795, 0.9031], ["Ga", 0.9996, 0.8104, 0.5699], ["Ga", 0.2688, 0.3197, 0.2687], ["Ga", 0.0537, 0.5542, 0.7711], ["O", 0.2902, 0.7193, 0.3517], ["O", 0.3014, 0.9747, 0.3324], ["O", 0.0976, 0.0113, 0.5888], ["Ga", 0.3505, 0.5568, 0.595], ["O", 0.2288, 0.3859, 0.7157], ["O", 0.9706, 0.0801, 0.3817], ["O", 0.8225, 0.3136, 0.553], ["O", 0.7118, 0.2053, 0.6708], ["Ta", 0.9462, 0.5127, 0.4103], ["O", 0.0096, 0.4063, 0.3817], ["O", 0.0163, 0.0478, 0.2696], ["O", 0.5089, 0.5432, 0.5995], ["O", 0.9501, 0.1008, 0.6332], ["O", 0.6705, 0.6288, 0.6862], ["Ga", 0.5252, 0.1069, 0.675], ["O", 0.264, 0.2928, 0.8559], ["Ga", 0.6889, 0.7733, 0.7217], ["Ga", 0.4751, 0.0659, 0.4637], ["O", 0.3163, 0.4641, 0.3927], ["O", 0.4835, 0.3577, 0.673], ["O", 0.8353, 0.7948, 0.5826], ["O", 0.688, 0.054, 0.3938], ["Ta", 0.6676, 0.0905, 0.3305], ["O", 0.4148, 0.4793, 0.291], ["O", 0.5234, 0.9431, 0.6779], ["O", 0.0002, 0.8859, 0.6716], ["O", 0.2013, 0.3192, 0.2105], ["Ta", 0.2982, 0.4976, 0.8356], ["O", 0.9581, 0.6234, 0.5621], ["H", 0.0595, 0.9988, 0.2804], ["H", 0.4527, 0.7339, 0.2382], ["H", 0.4155, 0.5604, 0.274], ["H", 0.1188, 0.2341, 0.2069], ["H", 0.4298, 0.864, 0.8971], ["H", 0.2428, 0.3968, 0.9178], ["H", 0.0735, 0.1869, 0.8339], ["H", 0.4404, 0.9858, 0.868]]}, "definitions": "The barrier for holes is the channel's valence edge less the insulator's, and that for electrons is the insulator's conduction edge less the channel's. By our own rule, the glass's valence edge passes over one filled level for every 20 anions, which in oxides usually puts it 0.2 to 0.7 eV under the highest, and with nitrogen can put it further. Its conduction edge passes over up to as many empty levels that are spread over fewer than ten atoms.", "run_times": ["r²SCAN and HSE06 on the channel in our DFT code, 2 runs (3 to 12 atoms): 10 to 58 s each on 16 vCPUs (AMD EPYC).", "melt, quench and vibrations of the glass with PET-MAD, 6 runs (110 atoms): 1,133 to 1,298 s each on 4 vCPUs (Intel Xeon).", "r²SCAN relaxation of the glass in our DFT code, 6 runs (110 atoms): 248 to 396 s each on 16 vCPUs (AMD EPYC, Intel Xeon).", "levels of the glass in our DFT code, once with HSE06 and twice with dielectric-dependent PBE0, 6 runs (110 atoms): 344 to 570 s each on 16 vCPUs (AMD EPYC).", "melt and quench of the film with PET-MAD, 16 runs (140 atoms): 1,173 to 3,253 s each on 4 vCPUs (AMD EPYC, Intel Xeon).", "relaxation of the sheet on the film with PET-MAD and D3, 16 runs (176 atoms): 311 to 1,115 s each on 4 vCPUs (AMD EPYC, Intel Xeon).", "r²SCAN+rVV10 relaxation of the stack in our DFT code, 16 runs (176 atoms): 82 to 268 s each on 16 vCPUs (AMD EPYC, Intel Xeon)."]}